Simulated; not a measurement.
{"formula": "Ba2GeBi5", "space_group": "I4mm", "property": "plasma frequency and Fermi velocity", "method": {"name": "r²SCAN+rVV10", "program": "The DFT code and BoltzTraP2 26.3.1", "known_error": "In our tests on 28 metals, its plasma frequencies missed the measured ones by 13% in the median and were mostly too high, most of all in the magnets Fe and FeSn, at 1.7 and 2.6 times the measured."}, "notes": ["BoltzTraP2 interpolated the bands from 180 irreducible k-points. The sums over the Fermi surface are at 300 K, without spin–orbit coupling. The plasma frequency is Drude's, unscreened. All electrons are taken to have one mean free path λ, which isn't calculated. Correlations that make electrons heavier are left out."], "caution": "The crystal's structure or ground state is in some doubt; see the notes after the results.", "values": {"plasma_frequency_eV": 3.28, "rms_fermi_velocity_1e5_m_per_s": 4.7, "resistivity_times_mean_free_path_1e-16_ohm_m2": 23.9, "lowest_plasma_frequency_eV": 1.7, "highest_plasma_frequency_eV": 3.83, "resistivity_times_mean_free_path_along_best_axis_1e-16_ohm_m2": 18.0, "resistivity_times_mean_free_path_along_worst_axis_1e-16_ohm_m2": 70.8}, "structure": {"cell": {"a": 7.312, "c": 10.508}, "sites": [["Ba", "4b", 0, 0.5, 0], ["Ge", "2a", 0, 0, 0.1295], ["Bi", "2a", 0, 0, 0.4027], ["Bi", "8c", 0.2225, 0.2225, 0.7487]], "relaxed_in": "r²SCAN+rVV10", "starting_structure": "a calculated one from the Alexandria database"}, "ground_state": {"method": "r²SCAN+rVV10", "program": "dft", "energy_above_hull_meV_per_atom": 136, "magnetic_order": "none"}, "notes_on_the_results": {"notes": ["The plasma frequency is 3.83 eV in the ab plane and 1.70 along c, with a root mean square of 3.28. On their own k-mesh, these sums have 0.65 states per eV and atom at the Fermi level.", "The resistivity times λ is 18.0 × 10⁻¹⁶ Ω m² in the ab plane and 70.8 along c, with a harmonic mean of 23.9.", "The remaining notes are on the crystal's structure and ground state.", "Spin–orbit coupling takes the ground state's density of states at the Fermi level from 0.65 to 0.46 per eV per atom. So large a change may come from a sharp peak, and is then unreliable."]}, "run_times": {"this_property": ["r²SCAN+rVV10 single point with band energies (8 atoms, 200 k-points, bands at 40 k-points): 32 s on 4 vCPUs (Intel Xeon).", "r²SCAN+rVV10 single point with band energies, 4 runs (8 atoms, 200 k-points): from 11 s (bands at 75 k-points) to 36 s (bands at 320 k-points) on 16 vCPUs (AMD EPYC), summing to 93 s.", "BoltzTraP2, band interpolation and Boltzmann transport, 3 runs (8 atoms, 5 bands): from 3 s (40 irreducible k-points) to 6 s (180 irreducible k-points) on 4 vCPUs (Intel Xeon), summing to 13 s.", "Together these used 28 vCPU-minutes."]}}